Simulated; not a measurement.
{"formula": "Tl6In3Br14", "space_group": "P3", "property": "electric field gradients and quadrupole couplings", "method": {"name": "r²SCAN+rVV10", "program": "dft", "known_error": "In our tests on 74 crystals, none a known magnet or with a U, 83 quadrupole couplings lay typically 10% from the measured ones, but small ones can be far off, and in four salts with nearly degenerate d orbitals Fe's Mössbauer splittings were mostly 1.6 to 3 times too large."}, "notes": ["The gradients are for atoms at rest. Vzz is the tensor's principal value of largest size. A coupling is the size of eQVzz/h, for the isotope's tabulated quadrupole moment Q (Stone, IAEA, INDC(NDS)-0833, 2021). A site's number counts its element's sites in the structure's order.", "Spin–orbit coupling is left out, which can move the gradients at and beside Tl and In. In our tests it moved some heavy elements' by next to nothing, and Bi's in Bi₂Se₃ by over half.", "We haven't compared a gradient at Tl1 and Tl2 with measurement, so the known error doesn't cover it.", "The gradients are those of the magnetic state, whose order, uneven filling of the orbitals or slight distortion can give a site a gradient or an asymmetry that the structure's symmetry forbids. Where it makes a site's atoms differ, the largest is given. An NQR line leaves out the hyperfine field of that order, which would split it.", "The remaining notes are on the crystal's structure and ground state.", "r²SCAN+rVV10 can choose the wrong magnetic order, or give one to a crystal that really has none."], "caution": "The crystal's structure or ground state is in some doubt; see the notes after the results.", "values": {"sites": {"Tl1": {"Vzz_1e21_V_per_m2": -5.26, "asymmetry": 0.57}, "Tl2": {"Vzz_1e21_V_per_m2": -4.53, "asymmetry": 0.48}, "In1": {"Vzz_1e21_V_per_m2": 0.89, "asymmetry": 0.0, "isotope": "115In", "quadrupole_coupling_size_MHz": 16.6, "highest_NQR_line_MHz": 2.77}, "In2": {"Vzz_1e21_V_per_m2": -0.42, "asymmetry": 0.0, "isotope": "115In", "quadrupole_coupling_size_MHz": 7.86, "highest_NQR_line_MHz": 1.31}, "In3": {"Vzz_1e21_V_per_m2": 1.92, "asymmetry": 0.0, "isotope": "115In", "quadrupole_coupling_size_MHz": 35.8, "highest_NQR_line_MHz": 5.96}, "Br1": {"Vzz_1e21_V_per_m2": 32.6, "asymmetry": 0.0, "Vzz_axis": "along c (towards a neighbouring In)", "isotope": "79Br", "quadrupole_coupling_size_MHz": 243, "highest_NQR_line_MHz": 122}, "Br2": {"Vzz_1e21_V_per_m2": 33.9, "asymmetry": 0.0, "Vzz_axis": "along c (towards a neighbouring In)", "isotope": "79Br", "quadrupole_coupling_size_MHz": 253, "highest_NQR_line_MHz": 127}, "Br3": {"Vzz_1e21_V_per_m2": 35.7, "asymmetry": 0.08, "Vzz_axis": "towards a neighbouring In", "isotope": "79Br", "quadrupole_coupling_size_MHz": 266, "highest_NQR_line_MHz": 133}, "Br4": {"Vzz_1e21_V_per_m2": 35.4, "asymmetry": 0.11, "Vzz_axis": "towards a neighbouring In", "isotope": "79Br", "quadrupole_coupling_size_MHz": 265, "highest_NQR_line_MHz": 133}, "Br5": {"Vzz_1e21_V_per_m2": 12.5, "asymmetry": 0.71, "Vzz_axis": "towards a neighbouring In", "isotope": "79Br", "quadrupole_coupling_size_MHz": 93.4, "highest_NQR_line_MHz": 50.4}, "Br6": {"Vzz_1e21_V_per_m2": 11.2, "asymmetry": 0.62, "Vzz_axis": "towards a neighbouring In", "isotope": "79Br", "quadrupole_coupling_size_MHz": 83.8, "highest_NQR_line_MHz": 44.5}}}, "structure": {"cell": {"a": 11.803, "c": 6.473}, "sites": [["Tl", "3d", 0.0154, 0.4617, 0], ["Tl", "3d", 0.3174, 0.2007, 0.5255], ["In", "1a", 0, 0, 0.0985], ["In", "1b", "1/3", "2/3", 0.5834], ["In", "1c", "2/3", "1/3", 0.2557], ["Br", "1a", 0, 0, 0.7088], ["Br", "1b", "1/3", "2/3", 0.195], ["Br", "3d", 0.0918, 0.232, 0.2252], ["Br", "3d", 0.1908, 0.7552, 0.7149], ["Br", "3d", 0.4263, 0.2454, 0.017], ["Br", "3d", 0.5165, 0.0921, 0.4936]], "relaxed_in": "r²SCAN+rVV10", "starting_structure": "a calculated one from the Alexandria database"}, "ground_state": {"method": "r²SCAN+rVV10", "program": "dft", "energy_above_hull_meV_per_atom": 45, "magnetic_order": "antiferromagnetic"}, "notes_on_the_results": {"notes": ["By Löwdin's projections, Br2's p orbital along the axis of Vzz holds 1.58 electrons, and the two across it 1.87 each on average; Br3's p orbital along the axis of Vzz holds 1.57 electrons, and the two across it 1.87 each on average; Br4's p orbital along the axis of Vzz holds 1.57 electrons, and the two across it 1.87 each on average. These counts move charge from anions to cations, so they compare only between sites with like neighbours, and to about 0.03 electron. In our tests such counts followed large changes of a gradient, but not always those of about 10%.", "The remaining notes are on the crystal's structure and ground state.", "The ground state's band edges weren't searched for again with spin–orbit coupling, so its gap with that may be too wide.", "In r²SCAN+rVV10, a gap as narrow as this crystal's is often half the real one, or less."]}, "run_times": {"this_property": ["r²SCAN+rVV10 single point with electric field gradients (46 atoms, 36 k-points, spin-polarised): 5.9 min on 16 vCPUs (Intel Xeon).", "r²SCAN+rVV10 single point (46 atoms, 36 k-points, spin-polarised): 9.0 min on 16 vCPUs (Intel Xeon).", "Together these used 4.0 vCPU-hours."]}}